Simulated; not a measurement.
{"formula": "YRhSi", "space_group": "P2_1/c", "property": "optical response and colour of a metal", "method": {"name": "r²SCAN", "program": "dft", "known_error": "In our tests on 21 metals, its reflectance near 633 nm missed the measured one by 4 percentage points in the median, but by 19 to 28 in copper, TiN and AuAl₂, and in an earlier test by 38 in VN."}, "notes": ["The spectrum is that of independent particles, without local fields or spin–orbit coupling. The free electrons' damping isn't calculated, but taken as 0.1 eV. The transitions between bands are smeared by 0.1 eV, and their lifetimes, which would smooth peaks and dips, are left out.", "A reflectance is a flat surface's at normal incidence, and the colour is that of its mirror reflection in daylight. They and ε are means over polarisations. The film is free-standing and has that mean ε, and the sunlight is AM1.5G. The sphere is far smaller than the wavelength, and a value for a range is a mean over photon energy.", "The lowest plasmon is taken as the first energy at which ε₁ rises through zero with an ε₂ under 2, or under 5 if that zero is sharp. The strongest peak of energy loss can lie far higher. Over 8 eV ε₁ often grazes zero, so the plasmon can be many eV wide, and another zero could have counted. Its energy hasn't been tested against measurement."], "caution": "The crystal's structure or ground state is in some doubt; see the notes after the results.", "values": {"unscreened_plasma_energy_of_free_electrons_eV": 2.22, "least_unscreened_plasma_energy_over_polarisations_eV": 1.97, "polarisation_of_plasmon_and_onset": "in the direction in which the crystal conducts best", "lowest_plasmon_eV": 15.79, "interband_onset_eV": null, "reflectance_percent": {"450 nm": 48, "550 nm": 47, "633 nm": 49, "650 nm": 49}, "permittivity_at_633_nm": {"ε1": 3.9, "ε2": 18}, "interband_ε2": {"0.5 eV": 33, "0.75 eV": 29, "1 eV": 28, "1.25 eV": 26, "1.5 eV": 23, "2 eV": 18, "3 eV": 12, "5 eV": 7.8}, "colour_CIELAB": {"L*": 74, "a*": 1, "b*": -1, "C*": 2}, "sunlight_absorbed_by_an_opaque_piece_percent": 49, "daylight_through_a_10_nm_film_percent": 27, "width_of_hyperbolic_range_eV": 0.0, "absorption_of_a_small_sphere_in_water_um2_per_um3": {"400 to 700 nm": 15, "700 to 1350 nm": 5.1}, "mean_interband_ε2_from_800_to_2500_nm": 27}, "structure": {"cell": {"a": 5.769, "b": 5.525, "c": 7.671, "beta": 114.49}, "sites": [["Y", "4e", 0.2045, 0.1332, 0.3808], ["Rh", "4e", 0.3861, 0.6041, 0.3021], ["Si", "4e", 0.2258, 0.6295, 0.5404]], "relaxed_in": "r²SCAN", "starting_structure": "a calculated one from the Alexandria database"}, "ground_state": {"method": "r²SCAN", "program": "dft", "energy_above_hull_meV_per_atom": 17, "magnetic_order": "none"}, "notes_on_the_results": {"notes": ["The free electrons' plasma energy is 2.22 eV (2.5 along b, 2.2 at 5° from a and 2.0 nearly perpendicular to the ab plane). The plasmon is given for light polarised in the direction in which the crystal conducts best. That polarisation's ε₁ first rises through zero at 0.51 eV, but with an ε₂ of 47 that is too damped to count as a plasmon. The lowest zero that is sharp, or has little loss, is the plasmon at 15.79 eV.", "For light polarised in the direction in which the crystal conducts best, the ε₂ of the transitions between bands is already over 1 at 0.3 eV, the lowest energy that is looked at, so no onset is given. A clear window, in which it stays under 1 just above the plasmon, is looked for only where the plasmon lies under 5 eV.", "At 633 nm, by axis, ε is −0.57 + 17i along b, 4.9 + 14i at 7° from a and 7.3 + 23i nearly perpendicular to the ab plane. Depending on the polarisation, the reflectance runs from 43 to 52%, a contrast of 9 points.", "The absorption of a small sphere of it in water has no strong, clear peak between 0.5 and 5 eV, but rises to 47 μm² per μm³ by 5 eV. The sphere's plasmon needs ε₁ near −3.5 and a small ε₂.", "From 2.52 eV to 3.54 eV, ε₁ is negative for one polarisation and positive for another, and that is the widest of several such stretches. But to count as hyperbolic it has to be larger in size than ε₂ in both, and no such range is 0.05 eV wide. Within that stretch it comes nearest at 2.72 eV, where ε is −3.5 + 16i at 13° from c and 4.7 + 15i at 11° from a.", "The remaining notes are on the crystal's structure and ground state.", "The crystal lies 17 meV per atom above another structure of this formula, one from the Materials Project in space group Pnma."]}, "run_times": {"this_property": ["r²SCAN single point with independent-particle optics (12 atoms, 280 k-points, 140-point k-mesh for the optics, 171 bands, k·p interpolation between the k-points): 32 s on 16 vCPUs (AMD EPYC)."]}}